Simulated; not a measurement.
{"formula": "Rb2CeNpO6", "space_group": "Fm-3m", "property": "relaxed structure and formation energy", "method": {"name": "r²SCAN", "program": "dft", "known_error": "On compounds of Pa to Cm in our tests, with or without rVV10, it missed over 50 measured formation enthalpies by 0.07 to 0.08 eV per atom and 147 volumes by 2.2% on average."}, "notes": ["A learned potential took the relaxation's first steps, and DFT finished it. No distortion of lower symmetry was looked for, except any that an order of spins or orbitals brings, so the crystal may be unstable against one.", "The values with spin–orbit coupling rest on a further run, with no atom moved and the spins started along c. All the others leave it out. With Pa to Cm we haven't tested the coupling's effect on the formation energy against measurement, and it can differ much between functionals and between programs.", "The hull is built from a list of measured and predicted phases of these elements, in the same method. Most of those were relaxed by a learned potential and then loosely by DFT, which in a few left the potential's cell as it was.", "In our tests the cohesive energies of Th to Cm missed by up to 1 eV per atom.", "The formation energy is relative to bcc Rb, fcc Ce, α-Np and O₂ molecules.", "Our list of phases has no other structure of this formula, so none was compared.", "A partly filled 5f shell has several states in r²SCAN, and a calculation can end in one that is up to 0.1 eV per atom above the lowest, with another gap and another ranking of the magnetic orders.", "The moments on neptunium are the spins alone, without the orbital moment, which opposes the spin and is usually as large or larger. The real moments on neptunium, and their order, may be quite different, or they may vanish.", "Neptunium has no stable isotope, so this crystal is radioactive.", "Its gap is called direct or indirect in the zone of the magnetic cell, which is twice as large as the crystal's primitive cell and folds its bands. r²SCAN puts the filled 5f levels of neptunium too high and the empty ones too low, so the real gap may be much wider than r²SCAN's, as it was by 1.5 to 2 eV in our tests of three dioxides.", "With spin–orbit coupling a gap in r²SCAN is usually too narrow, so it needn't be nearer the real one than the gap without.", "r²SCAN can choose the wrong magnetic order, or give one to a crystal that really has none."], "caution": "Some of these results are doubtful; see the notes after them.", "values": {"formation_energy_eV_per_atom": -2.966, "energy_above_hull_meV_per_atom": 45, "cohesive_energy_eV_per_atom": 5.65, "band_gap_eV": 1.58, "gap_is_direct": true, "least_direct_gap_eV": 1.58, "density_g_per_cm3": 6.57, "volume_Å3_per_atom": 16.28, "magnetic_order": "antiferromagnetic", "kind_of_order_is_decided_in_this_method": false, "net_moment_μB_per_formula_unit": 0.0, "formation_energy_with_spin_orbit_eV_per_atom": -2.996, "band_gap_with_spin_orbit_eV": 1.36, "dimensions_of_bonding": 3, "is_polar": false, "nearest_neighbours_Å": {"Np–O": 2.07, "Ce–O": 2.26, "Rb–O": 3.07}, "neighbours": {"Rb": "12 O at 3.07 Å [RbO₁₂ cuboctahedron]", "Ce": "6 O at 2.26 Å [CeO₆ octahedron]", "Np": "6 O at 2.07 Å [NpO₆ octahedron]", "O": "1 Np at 2.07 Å, 1 Ce at 2.26 Å and 4 Rb at 3.07 Å"}, "shortest_distances_of_other_pairs_Å": {"Rb–Ce": 3.75, "Rb–Np": 3.75}, "lowest_mixture_of_other_formulas": [{"formula": "Rb2NpO4", "space_group": "I4/mmm", "share_of_atoms": 0.7, "formation_energy_eV_per_atom": -2.708, "structure_is_from": "the Materials Project"}, {"formula": "CeO2", "space_group": "Fm-3m", "share_of_atoms": 0.3, "formation_energy_eV_per_atom": -3.718, "structure_is_from": "the Materials Project"}], "energy_above_that_mixture_meV_per_atom": 45}, "structure": {"cell": {"a": 8.668}, "sites": [["Rb", "8c", 0.25, 0.25, 0.25], ["Ce", "4a", 0, 0, 0], ["Np", "4b", 0.5, 0.5, 0.5], ["O", "24e", 0.2607, 0, 0]], "relaxed_in": "r²SCAN", "before_relaxation": {"source": "a calculated one from the Alexandria database", "space_group": "Fm-3m", "cell": {"a": 8.738}, "sites": [["Rb", "8c", 0.25, 0.25, 0.25], ["Ce", "4a", 0, 0, 0], ["Np", "4b", 0.5, 0.5, 0.5], ["O", "24e", 0.2608, 0, 0]]}}, "notes_on_the_results": {"notes": ["The lowest orders that were compared lie within 1 meV per magnetic atom of each other, so in this method the crystal would order only below about 10 K, if at all, unless other pairs of spins couple more strongly.", "Through its 6 O, Ce shares corners with 6 Np. Through its 6 O, Np shares corners with 6 Ce. That count leaves out Rb.", "The magnetic order is undecided, since the lowest states are too close to rank with confidence."]}, "run_times": {"relaxation_and_ground_state": ["r²SCAN single point, 7 runs: from 4 s (10 atoms, 4×4×4 k-mesh, light settings) to 60 s (20 atoms, 32 k-points, spin-polarised, light settings) on 4 vCPUs, summing to 3.5 min.", "r²SCAN single point, 3 runs (20 atoms, spin-polarised): from 16 s (32 k-points, light settings) to 26 s (108 k-points) on 16 vCPUs (Intel Xeon), summing to 63 s.", "r²SCAN relaxation (10 atoms, 4×4×4 k-mesh, spin-polarised, 4 steps): 45 s on 4 vCPUs (Intel Xeon).", "r²SCAN single point with band energies, 2 runs (20 atoms, 108 k-points, spin-polarised): 29 s (bands at 26 k-points) and 35 s (bands at 40 k-points) on 16 vCPUs (Intel Xeon).", "r²SCAN single point with band energies (20 atoms, 25 k-points, bands at 11 k-points, spin-polarised): 59 s on 4 vCPUs (Intel Xeon).", "r²SCAN+SOC single point with band energies, 2 runs (20 atoms, 25 k-points): 2.7 min (bands at 11 k-points) and 18 min (with a search for the band edges over many further k-points) on 16 vCPUs (Intel Xeon).", "Together these used 6.3 vCPU-hours."]}}